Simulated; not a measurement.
{"formula": "BaTa2V2O11", "space_group": "R-3m", "property": "spin–orbit splittings at the band edges", "method": {"name": "r²SCAN with spin–orbit coupling", "program": "dft", "known_error": "In our tests on 11 semiconductors with no atom heavier than tellurium, r²SCAN's split-off energies were typically 5% under the measured ones (in Carrier and Wei, arXiv:cond-mat/0403409), while its gaps are usually too narrow, and its spin splittings have had only one test against measurement (Sakano et al., arXiv:1205.3005)."}, "notes": ["The bands, and so the gap, were made self-consistent with spin–orbit coupling, with no atom moved.", "The crystal has an inversion, which with time reversal keeps every level twofold, so no band's spins are split.", "Coordinates of k are in the reciprocal axes of the conventional cell.", "The remaining notes are on the crystal's structure and ground state.", "In our tests on thirteen oxides of pentavalent V, the gap in r²SCAN was from 13% narrower than the measured one to 30% wider, and more often wider.", "With spin–orbit coupling a gap in r²SCAN is usually too narrow, so it needn't be nearer the real one than the gap without."], "structure": {"cell": {"a": 5.552, "c": 28.278}, "sites": [["Ba", "3a", 0, 0, 0], ["Ta", "6c", 0, 0, 0.1307], ["V", "6c", 0, 0, 0.3984], ["O", "6c", 0, 0, 0.3404], ["O", "9d", 0.5, 0, 0.5], ["O", "18h", 0.1614, 0.8386, 0.0832]], "relaxed_in": "r²SCAN", "starting_structure": "a calculated one, made by putting other elements into a structure from the Materials Project or the Crystallography Open Database and relaxing it with the learned potential PET-OMat"}, "values": {"r²SCAN_gap_without_the_coupling_eV": 3.07, "r²SCAN_gap_with_the_coupling_eV": 2.97, "valence_top_at": "zone-boundary point k = (0, 0, 1.5)", "conduction_bottom_at": "Γ", "valence_spin_splitting_meV": 0, "valence_spin_splitting_coefficient_α_eV_Å": 0, "conduction_spin_splitting_meV": 0, "conduction_spin_splitting_coefficient_α_eV_Å": 0}, "measured": ["Measured: band gap 2.36 eV (powder, UV-vis diffuse reflectance)."], "ground_state": {"method": "r²SCAN", "program": "dft", "energy_above_hull_meV_per_atom": 0, "magnetic_order": "none"}, "notes_on_the_results": {"notes": ["Without the coupling, neither edge is a threefold level that lies clear of the other bands, so no split-off energy is given."]}, "run_times": {"this_property": ["r²SCAN+SOC single point with band energies (16 atoms, 32 k-points, with a search for the band edges over many further k-points): 10 s on 16 vCPUs (AMD EPYC)."]}}